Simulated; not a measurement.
{"formula": "Mg3SeS2", "space_group": "Immm", "property": "phonon spectrum", "method": {"name": "harmonic phonons by finite displacements in r²SCAN", "program": "The DFT code for the forces and phonopy 4.13 for the interpolation, with our own scripts for the force constants and sums", "known_error": "In our tests of r²SCAN on insulators without moments, the highest optical frequency at Γ, without any longitudinal shift, was typically 1.3% from the measured one (91 crystals) and the entropy at 298 K 1.2% (62), with nine in ten within about 6 and 4%, but one soft polar mode was 30% too low."}, "notes": ["The force constants are from frozen waves at 10 distinct wavevectors, on a superlattice that is at least 10 Å across.", "The LO–TO splitting is from Born charges and ε∞ found by perturbation theory with r²SCAN.", "The optical frequencies at Γ are without the shift of the longitudinal modes.", "The sums over the modes are given whether or not the crystal survives to each temperature, and leave out anharmonicity and thermal expansion.", "An instability between the calculated wavevectors could be missed, as could a weak one to a uniform strain.", "The Debye temperature is that of a Debye spectrum with the same mean frequency, and can lie far from the usual one, which rests on the sound waves.", "The dispersion's lines are in the reciprocal axes of the conventional cell, and run from Γ up to the wave that doubles the primitive cell. A point with * is interpolated, which is least sure for the lowest branches, and can make a real mode imaginary. At ζ = 0 the longitudinal modes have their shift for that direction.", "Wavevectors q are in the reciprocal axes of the conventional cell.", "The remaining notes are on the crystal's structure and ground state.", "The gap in r²SCAN is typically 20 to 30% too narrow, by our tests."], "structure": {"cell": {"a": 3.74, "b": 5.302, "c": 11.236}, "sites": [["Mg", "2a", 0, 0, 0], ["Mg", "4i", 0, 0, 0.3254], ["Se", "2d", 0.5, 0, 0.5], ["S", "4j", 0.5, 0, 0.1665]], "relaxed_in": "r²SCAN", "starting_structure": "a calculated one from the Alexandria database"}, "values": {"has_imaginary_modes": false, "highest_frequency_cm-1": 384, "optical_frequencies_at_gamma_cm-1": [126, 140, 172, 175, 180, 181, 211, 230, 230, 238, 249, 254, 263, 265, 281], "highest_longitudinal_frequency_at_gamma_cm-1": 384, "frequencies_at_zone_boundary_cm-1": {"q = (0, 0, 1)": [92, 98, 111, 117, 118, 120, 162, 171, 186, 190, 209, 228, 245, 246, 250, 271, 326, 373], "q = (0, 1/2, 1/2)": [94, 109, 121, 142, 143, 154, 183, 184, 186, 198, 200, 231, 235, 246, 271, 308, 332, 359], "q = (1/2, 0, 1/2)": [104, 112, 129, 138, 148, 164, 175, 180, 216, 216, 226, 230, 238, 261, 261, 277, 283, 302], "q = (1/2, 1/2, 0)": [123, 132, 144, 167, 168, 172, 188, 190, 198, 212, 220, 238, 255, 265, 266, 281, 282, 357]}, "dispersion_cm-1": {"(ζ, 0, 0)": {"ζ = 0": [0, 0, 0, 132, 140, 172, 175, 180, 182, 211, 230, 238, 249, 254, 263, 265, 281, 379], "ζ = 1/4*": [84, 85, 127, 136, 158, 163, 164, 186, 201, 207, 215, 235, 245, 248, 263, 265, 273, 365], "ζ = 1/2*": [106, 119, 125, 135, 149, 156, 173, 187, 207, 217, 226, 230, 243, 254, 261, 276, 278, 319], "ζ = 3/4*": [96, 106, 107, 116, 142, 167, 170, 194, 213, 214, 229, 237, 244, 244, 266, 267, 276, 298], "ζ = 1": [92, 98, 111, 117, 118, 120, 162, 171, 186, 190, 209, 228, 245, 246, 250, 271, 326, 373]}, "(0, ζ, 0)": {"ζ = 0": [0, 0, 0, 126, 148, 172, 175, 180, 181, 230, 230, 238, 249, 254, 257, 263, 281, 375], "ζ = 1/4*": [61, 61, 99, 126, 163, 166, 167, 180, 183, 212, 226, 232, 232, 258, 274, 296, 303, 358], "ζ = 1/2*": [93, 97, 127, 143, 144, 148, 182, 187, 187, 196, 213, 233, 237, 255, 264, 300, 339, 354], "ζ = 3/4*": [95, 104, 111, 125, 127, 127, 184, 185, 187, 194, 219, 230, 242, 246, 251, 259, 343, 371], "ζ = 1": [92, 98, 111, 117, 118, 120, 162, 171, 186, 190, 209, 228, 245, 246, 250, 271, 326, 373]}, "(0, 0, ζ)": {"ζ = 0": [0, 0, 0, 126, 140, 172, 175, 181, 197, 211, 230, 230, 249, 254, 257, 265, 281, 384], "ζ = 1/4*": [29, 30, 48, 124, 139, 167, 174, 180, 184, 211, 227, 234, 234, 252, 266, 277, 280, 382], "ζ = 1/2*": [57, 59, 92, 118, 134, 153, 157, 173, 181, 210, 221, 225, 239, 250, 268, 269, 304, 378], "ζ = 3/4*": [82, 84, 113, 117, 126, 136, 145, 172, 184, 205, 209, 226, 244, 247, 256, 270, 320, 375], "ζ = 1": [92, 98, 111, 117, 118, 120, 162, 171, 186, 190, 209, 228, 245, 246, 250, 271, 326, 373]}}, "density_of_states": {"bin_width_cm-1": 20, "percent_of_modes": [0, 0, 0, 1, 3, 6, 9, 9, 10, 11, 8, 11, 10, 10, 3, 2, 2, 2, 1, 0]}, "mean_frequency_cm-1": 205, "mean_frequency_by_element_cm-1": {"Mg": 214, "Se": 144, "S": 222}, "debye_temperature_of_the_mean_frequency_K": 393, "widest_gap_cm-1": 0, "zero_point_energy_meV_per_atom": 38.1, "vibrational_free_energy_meV_per_atom": {"50 K": 38, "100 K": 36, "200 K": 22, "298 K": -2, "600 K": -118, "1000 K": -330}, "vibrational_entropy_J_per_K_mol_atoms": {"50 K": 1.4, "100 K": 7.1, "200 K": 19.1, "298 K": 27.8, "600 K": 44.4, "1000 K": 57.0}, "isochoric_heat_capacity_J_per_K_mol_atoms": {"50 K": 4.1, "100 K": 13.0, "200 K": 20.7, "298 K": 22.8, "600 K": 24.4, "1000 K": 24.7}, "isochoric_specific_heat_at_298_K_J_per_g_K": 0.635, "mean_on_site_force_constant_N_per_m": {"Mg": 72, "Se": 109, "S": 99}, "rms_displacement_along_one_axis_at_298_K_Å": {"Mg": 0.099, "Se": 0.081, "S": 0.083}, "rms_displacement_along_one_axis_at_0_K_Å": {"Mg": 0.06, "Se": 0.041, "S": 0.051}, "rms_displacement_by_axis_at_298_K_Å": {"Mg": {"a": 0.099, "b": 0.101, "c": 0.098}, "Se": {"a": 0.082, "b": 0.078, "c": 0.082}, "S": {"a": 0.082, "b": 0.085, "c": 0.082}}}, "ground_state": {"method": "r²SCAN", "program": "dft", "energy_above_hull_meV_per_atom": 15, "magnetic_order": "none"}, "notes_on_the_results": {"notes": ["The zone's boundary is listed only where a wave doubles the cell. The softest mode there has 89% of its kinetic energy on Se and 10% on Mg, and moves the atoms mostly along a. Se moves furthest.", "The spectrum has no gap wider than 6 cm⁻¹."]}, "run_times": {"this_property": ["r²SCAN single point, 32 runs: from 7 s (6 atoms, 192 k-points) to 94 s (12 atoms, 96 k-points) on 4 vCPUs (AMD EPYC), summing to 15 min.", "r²SCAN single point, 25 runs: from 11 s (18 atoms, 64 k-points) to 48 s (36 atoms, 32 k-points) on 16 vCPUs, summing to 9.6 min.", "r²SCAN DFPT permittivity and Born charges with their ground state (6 atoms, 135 k-points, further k-points of its own for the field's response): 29 s on 4 vCPUs (AMD EPYC).", "phonopy, phonon spectrum and thermal properties from given force constants (6 atoms): 2 s on 4 vCPUs (Intel Xeon).", "phonopy, phonon density of states from given force constants (6 atoms): 1 s on 4 vCPUs (Intel Xeon).", "phonopy, phonon dispersion from given force constants (6 atoms): 1 s on 4 vCPUs (Intel Xeon).", "Together these used 3.6 vCPU-hours."]}}